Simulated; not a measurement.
{"formula": "Rh7Ga", "space_group": "Fm-3m", "property": "orbital make-up of the electronic states", "method": {"name": "r²SCAN, with Löwdin's projections of the states", "program": "our DFT code", "known_error": "In our tests on 61 crystals, our DFT code and VASP agreed within 0.05 eV on a centre and 1 point on a share nine times in ten, but another choice of orbitals often changes a share by 10 to 60% of itself, and typically moves a centre by 0.1 eV, or by 0.3 for an early metal's d and 0.7 for a metal's p."}, "notes": ["Our DFT code projects the states on free atoms' orbitals, made orthogonal by Löwdin's method, and our own script averages over energy, so counts and shares are approximate.", "A shell's centre is the mean energy of the middle 80% of its filled states, over all its element's atoms, and its marks are the means around their 10% and 90% points. Its count includes its share of the bonds, so a formally empty shell has one too.", "Energies are from the Fermi level, and states are counted down to −12 eV, or −17 for Ga 4s and Ga 4p. A shell may have gaps between its marks, so its centre is a mean and needn't be a level. Weight in a distant band can pull a mark far out, and the centre too.", "Densities of states are of both spins, and are converged to about 5%, except beside narrow peaks and in dips. Those at the Fermi level are averaged over about 0.1 eV, so beside a steep edge they take in its tail.", "The rest of the states lies in shells that aren't named, such as most elements' outer s, or in no orbital, as between the atoms. Most metals' empty p shells aren't projected on, so their neighbours' counts and shares take in part of that weight."], "values": {"filled_shells": {"Rh 4d": {"electrons_per_atom": 8.2, "centre_eV": -2.92, "lower_mark_eV": -5.3, "upper_mark_eV": -0.7}, "Ga 4s": {"electrons_per_atom": 1.1, "centre_eV": -7.81, "lower_mark_eV": -8.8, "upper_mark_eV": -3.4}, "Ga 4p": {"electrons_per_atom": 2.2, "centre_eV": -4.06, "lower_mark_eV": -5.9, "upper_mark_eV": -1.5}}, "states_at_the_fermi_level_per_eV_per_atom": 0.91, "mean_states_per_eV_per_atom_in_ranges_from_the_fermi_level": {"−1.5 to 0 eV": 1.36, "−0.3 to 0 eV": 1.0, "0 to 0.3 eV": 0.96, "0 to 1.5 eV": 0.86}, "shares_at_the_fermi_level_percent": {"Rh 4d": 92, "Ga 4s": 2, "Ga 4p": 1, "the rest": 5}, "states_at_the_fermi_level_per_eV_per_atom_of_its_element": {"Rh 4d": 0.96, "Ga 4s": 0.13, "Ga 4p": 0.1}}, "structure": {"cell": {"a": 7.6}, "sites": [["Rh", "4a", 0, 0, 0], ["Rh", "24d", 0, 0.25, 0.25], ["Ga", "4b", 0.5, 0.5, 0.5]], "relaxed_in": "r²SCAN", "starting_structure": "a calculated one from the Alexandria database"}, "ground_state": {"method": "r²SCAN", "program": "our DFT code", "energy_above_hull_meV_per_atom": 2, "magnetic_order": "none"}, "notes_on_the_results": {"notes": ["Within 1.5 eV of the Fermi level the density of states, per eV and atom and averaged over about 0.1 eV, is highest (2.02) at −1.10 eV. It stays above half of that from −2.03 to −0.18 eV, which reaches beyond those 1.5 eV. Within 1.5 eV of the Fermi level it is lowest (0.19) at the upper end of that range."]}, "run_times": {"this_property": ["Our DFT code, r²SCAN single point with density of states (8 atoms, 8×8×8 k-mesh, 15×15×15 k-mesh for the density of states): 21 s on 4 vCPUs (AMD EPYC)."]}}